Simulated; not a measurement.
{"formula": "Mg2CdTeSe2", "space_group": "Cmc2_1", "property": "electric field gradients and quadrupole couplings", "method": {"name": "r²SCAN+rVV10", "program": "dft", "known_error": "In our tests on 74 crystals, 83 quadrupole couplings of various elements lay typically 10% from the measured ones, and within 25% four times in five, though small ones can be far off."}, "notes": ["The gradients are for atoms at rest. Vzz is the tensor's principal value of largest size. A coupling is the size of eQVzz/h, for the isotope's tabulated quadrupole moment Q (Stone, IAEA, INDC(NDS)-0833, 2021).", "Spin–orbit coupling is left out, which can move the gradients at and beside Te. In our tests it moved some heavy elements' by next to nothing, and Bi's in Bi₂Se₃ by over half.", "The remaining notes are on the crystal's structure and ground state.", "The gap in r²SCAN+rVV10 is typically 20 to 30% too narrow, by our tests.", "With spin–orbit coupling a gap in r²SCAN+rVV10 is usually too narrow, so it needn't be nearer the real one than the gap without."], "caution": "Some of these results are doubtful; see the notes after them.", "structure": {"cell": {"a": 13.077, "b": 7.498, "c": 7.064}, "sites": [["Mg", "8b", 0.1778, 0.156, 0], ["Cd", "4a", 0, 0.3163, 0.4743], ["Te", "4a", 0, 0.3206, 0.8734], ["Se", "8b", 0.1733, 0.1613, 0.3641]], "relaxed_in": "r²SCAN+rVV10", "starting_structure": "a calculated one from the Alexandria database"}, "values": {"sites": {"Mg": {"Vzz_1e21_V_per_m2": 0.47, "asymmetry": 0.04, "Vzz_axis": "towards a neighbouring Te", "isotope": "25Mg", "quadrupole_coupling_size_MHz": 2.26, "highest_NQR_line_MHz": 0.678}, "Cd": {"Vzz_1e21_V_per_m2": 1.0, "asymmetry": 0.91}, "Te": {"Vzz_1e21_V_per_m2": -10.7, "asymmetry": 0.78}, "Se": {"Vzz_1e21_V_per_m2": 7.04, "asymmetry": 0.18}}}, "ground_state": {"method": "r²SCAN+rVV10", "program": "dft", "energy_above_hull_meV_per_atom": 57, "magnetic_order": "none"}, "notes_on_the_results": {"notes": ["Among the atoms of Mg, Vzz lies along 4 different directions.", "Where the asymmetry is near 1, Vzz's sign and axis say little."]}, "run_times": {"this_property": ["r²SCAN+rVV10 single point with electric field gradients (12 atoms, 120 k-points): 25 s on 4 vCPUs (AMD EPYC)."]}}